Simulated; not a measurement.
{"formula": "Cs3Rb2KH6", "space_group": "C2/m", "property": "effective masses", "method": {"name": "r²SCAN+rVV10 without spin–orbit coupling or phonons, as the bare bands' conductivity masses, averaged over each edge's carriers at 300 K", "program": "The DFT code and BoltzTraP2 26.3.1", "known_error": "In our tests against HSE06 with spin–orbit coupling, r²SCAN's mean masses were 8% off for the electrons of 12 semiconductors and 13% off for the holes of nine, which were mostly too light."}, "notes": ["A carrier's mass is the harmonic mean over directions.", "The distance to the next band is the least at one k-point, among the states within 0.1 eV of the edge.", "Coordinates of k are in the reciprocal axes of the conventional cell.", "The remaining notes are on the crystal's structure and ground state.", "The gap in r²SCAN+rVV10 is typically 20 to 30% too narrow, by our tests."], "values": {"electron_mass_mₑ": 0.51, "electron_masses_by_direction_mₑ": {"at 18° from [10−1]": 0.66, "across that direction": 0.46}, "electron_density_of_states_mass_mₑ": 1.0, "effective_density_of_conduction_states_at_300_K_per_cm3": 2.7e+19, "conduction_bottom_at": "zone-boundary point k = (1, 0, 0)", "distance_to_the_next_conduction_band_eV": 0.33, "hole_mass_mₑ": 0.95, "hole_masses_by_direction_mₑ": {"at 25° from [10−1]": 0.69, "along b": 1.1, "at 16° from [101]": 1.3}, "hole_density_of_states_mass_mₑ": 1.2, "effective_density_of_valence_states_at_300_K_per_cm3": 3.5e+19, "valence_top_at": "Γ", "distance_to_the_next_valence_band_eV": 0.04}, "structure": {"cell": {"a": 18.746, "b": 4.261, "c": 8.625, "beta": 104.19}, "sites": [["Cs", "2a", 0, 0, 0], ["Cs", "4i", 0.3329, 0, 0.6646], ["Rb", "4i", 0.3346, 0, 0.1691], ["K", "2c", 0, 0, 0.5], ["H", "4i", 0.1586, 0, 0.5894], ["H", "4i", 0.17, 0, 0.0749], ["H", "4i", 0.4975, 0, 0.2685]], "relaxed_in": "r²SCAN+rVV10", "starting_structure": "a calculated one from the Alexandria database"}, "ground_state": {"method": "r²SCAN+rVV10", "program": "dft", "energy_above_hull_meV_per_atom": 13, "magnetic_order": "none"}, "run_times": {"this_property": ["r²SCAN+rVV10 single point with band energies, 6 runs (12 atoms, 36 k-points): from 5 s (bands at 50 k-points) to 14 s (bands at 320 k-points) on 16 vCPUs (Intel Xeon), summing to 55 s.", "BoltzTraP2, band interpolation and Boltzmann transport (12 atoms, 5 bands, 738 irreducible k-points): 20 s on 4 vCPUs (AMD EPYC).", "Together these used 16 vCPU-minutes."]}}